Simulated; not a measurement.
{"material": "amorphous Nd₂Zr₂O₇ on 4H-SiC", "family": "amorphous insulators on GaN and silicon carbide", "design": {"channel": "4H-SiC", "host": "Nd", "guest": "Zr", "share": 0.5, "nitrogen": 0}, "what": "one periodic stack of amorphous Nd₂Zr₂O₇ and 4H-SiC(0001), with two interfaces", "formula": "Nd16Zr16C120H24O68Si120", "method": "Quenched from the melt with the learned potential PET-MAD, and partly relaxed in r²SCAN (our DFT code) with the channel's inner planes held. The barriers use this stack's line-up, HSE06 edges for the channel, and dielectric-dependent PBE0 edges for the vibrating glass. The channel is two mirrored halves, whose backs are capped with hydrogen and face each other across a gap.", "check_against_measurements": {"summary": "Barriers for holes were compared with 18 photoemission values from three groups, mostly of simple oxides on GaN. A change of insulator within one group's values was 0.63 eV off, against 1.03 eV for predicting no change, but among the metal oxides alone it was hardly better than predicting no change. Barriers for electrons failed the same check (1.6 eV off, no better than no change), and oxynitrides, the interface's own dipole and the other properties are unchecked.", "properties": {"barrier for holes": {"bar": "missed, with an error in a change of 0.63 eV, where 0.5 was allowed and predicting no change gives 1.03", "least_change_taken_as_resolved": "0.65 eV"}}, "failed": {"barrier for electrons": "an error in a change of 1.63 eV, against a bar of 0.50 and 1.60 for predicting no change"}}, "known_limit": "Against 12 measured cases on GaN and SiC, ten of this method's conduction edges were within about 0.8 eV, as often high as low. MgO's was about 3 eV too low, and that of an oxide of Al and Ti 1.5 eV too high. So a change in the barrier for electrons between insulators was no better than predicting none. Where our DFT code holds a lanthanide's 4f shell in the core, it uses pslibrary's PAW files with an added f projector. That projector was set by agreement with VASP, so a repeat in VASP isn't wholly independent.", "caveats": ["The learned potential treated Nd as La. DFT has Nd with its 4f shell in the core, so the edges leave out any 4f levels.", "By our own rule, a cell is partly crystallised if its cations' strongest Bragg peak is over half a perfect crystal's. Glassy ones have 0.15 to 0.4 of it, and some lie between.", "The hybrid's gaps of these glasses can miss those of real films by about 2 eV either way. Silica's is 9.9 eV against a measured 8.9 (Afanas'ev and Stesmans, 2000), and MgO's barriers on GaN are 2.3 eV for holes and 0.1 for electrons, against a measured 1.2 and 2.8 (Supardan and colleagues, 2019)."], "quench_ps": 13.8, "partly_crystallised": false, "strongest_bragg_peak_of_the_cations": 0.377, "barriers_ev": {"electrons": -0.373, "holes": 2.774}, "r2scan_gap_at_one_k_point_ev": 1.986, "largest_force_left_ev_angstrom": 0.676, "structure_from_learned_potential": {"lattice_angstrom": [[9.228, 5.328, 0.0], [-9.228, 5.328, 0.0], [0.0, 0.0, 45.115]], "sites_fractional": [["Si", 0.997, 0.5012, 0.6074], ["Si", 0.1589, 0.8291, 0.6077], ["Si", 0.001, 0.0, 0.6059], ["Si", 0.1628, 0.331, 0.6076], ["Si", 0.3304, 0.6656, 0.6103], ["Si", 0.3309, 0.1682, 0.6084], ["Si", 0.4965, 0.5003, 0.6078], ["Si", 0.6669, 0.8383, 0.6077], ["Si", 0.4984, 0.0024, 0.6087], ["Si", 0.6648, 0.3383, 0.6081], ["Si", 0.8282, 0.6707, 0.6061], ["Si", 0.8314, 0.1688, 0.6075], ["C", 0.166, 0.6661, 0.5941], ["C", 0.3302, 0.9996, 0.595], ["C", 0.1665, 0.1671, 0.5932], ["C", 0.3305, 0.5004, 0.5945], ["C", 0.4972, 0.8345, 0.5952], ["C", 0.4981, 0.3345, 0.594], ["C", 0.6605, 0.6687, 0.5934], ["C", 0.8332, 0.003, 0.5935], ["C", 0.6648, 0.1696, 0.5945], ["C", 0.8305, 0.5022, 0.5936], ["C", 0.9973, 0.8333, 0.5924], ["C", 0.9968, 0.3336, 0.5937], ["Si", 0.167, 0.6664, 0.5521], ["Si", 0.3328, 0.9998, 0.5523], ["Si", 0.1671, 0.1669, 0.5516], ["Si", 0.3329, 0.5005, 0.5522], ["Si", 0.4989, 0.8331, 0.5524], ["Si", 0.4997, 0.3336, 0.5519], ["Si", 0.6651, 0.667, 0.5516], ["Si", 0.8332, 0.0006, 0.5516], ["Si", 0.6664, 0.1673, 0.552], ["Si", 0.8328, 0.5001, 0.5517], ["Si", 0.9998, 0.8332, 0.5512], ["Si", 0.9994, 0.3333, 0.5518], ["C", 0.1667, 0.5, 0.5378], ["C", 0.3333, 0.8333, 0.5378], ["C", 0.1667, 1.0, 0.5378], ["C", 0.3333, 0.3333, 0.5378], ["C", 0.5, 0.6667, 0.5378], ["C", 0.5, 0.1667, 0.5378], ["C", 0.6667, 0.5, 0.5378], ["C", 0.8333, 0.8333, 0.5378], ["C", 0.6667, 1.0, 0.5378], ["C", 0.8333, 0.3333, 0.5378], ["C", 0.0, 0.6667, 0.5378], ["C", 0.0, 0.1667, 0.5378], ["Si", 0.1667, 0.5, 0.4958], ["Si", 0.3333, 0.8333, 0.4958], ["Si", 0.1667, 1.0, 0.4958], ["Si", 0.3333, 0.3333, 0.4958], ["Si", 0.5, 0.6667, 0.4958], ["Si", 0.5, 0.1667, 0.4958], ["Si", 0.6667, 0.5, 0.4958], ["Si", 0.8333, 0.8333, 0.4958], ["Si", 0.6667, 1.0, 0.4958], ["Si", 0.8333, 0.3333, 0.4958], ["Si", 0.0, 0.6667, 0.4958], ["Si", 0.0, 0.1667, 0.4958], ["C", 0.1667, 0.6667, 0.4818], ["C", 0.3333, 0.0, 0.4818], ["C", 0.1667, 0.1667, 0.4818], ["C", 0.3333, 0.5, 0.4818], ["C", 0.5, 0.8333, 0.4818], ["C", 0.5, 0.3333, 0.4818], ["C", 0.6667, 0.6667, 0.4818], ["C", 0.8333, 0.0, 0.4818], ["C", 0.6667, 0.1667, 0.4818], ["C", 0.8333, 0.5, 0.4818], ["C", 0.0, 0.8333, 0.4818], ["C", 0.0, 0.3333, 0.4818], ["Si", 0.1667, 0.6667, 0.44], ["Si", 0.3333, 0.0, 0.44], ["Si", 0.1667, 0.1667, 0.44], ["Si", 0.3333, 0.5, 0.44], ["Si", 0.5, 0.8333, 0.44], ["Si", 0.5, 0.3333, 0.44], ["Si", 0.6667, 0.6667, 0.44], ["Si", 0.8333, 0.0, 0.44], ["Si", 0.6667, 0.1667, 0.44], ["Si", 0.8333, 0.5, 0.44], ["Si", 0.0, 0.8333, 0.44], ["Si", 0.0, 0.3333, 0.44], ["C", 1.0, 0.5, 0.4262], ["C", 0.1667, 0.8333, 0.4262], ["C", 0.0, 0.0, 0.4262], ["C", 0.1667, 0.3333, 0.4262], ["C", 0.3333, 0.6667, 0.4262], ["C", 0.3333, 0.1667, 0.4262], ["C", 0.5, 0.5, 0.4262], ["C", 0.6667, 0.8333, 0.4262], ["C", 0.5, 1.0, 0.4262], ["C", 0.6667, 0.3333, 0.4262], ["C", 0.8333, 0.6667, 0.4262], ["C", 0.8333, 0.1667, 0.4262], ["Si", 1.0, 0.5, 0.3842], ["Si", 0.1667, 0.8333, 0.3842], ["Si", 0.0, 0.0, 0.3842], ["Si", 0.1667, 0.3333, 0.3842], ["Si", 0.3333, 0.6667, 0.3842], ["Si", 0.3333, 0.1667, 0.3842], ["Si", 0.5, 0.5, 0.3842], ["Si", 0.6667, 0.8333, 0.3842], ["Si", 0.5, 1.0, 0.3842], ["Si", 0.6667, 0.3333, 0.3842], ["Si", 0.8333, 0.6667, 0.3842], ["Si", 0.8333, 0.1667, 0.3842], ["C", 0.1667, 0.6667, 0.3702], ["C", 0.3333, 0.0, 0.3702], ["C", 0.1667, 0.1667, 0.3702], ["C", 0.3333, 0.5, 0.3702], ["C", 0.5, 0.8333, 0.3702], ["C", 0.5, 0.3333, 0.3702], ["C", 0.6667, 0.6667, 0.3702], ["C", 0.8333, 0.0, 0.3702], ["C", 0.6667, 0.1667, 0.3702], ["C", 0.8333, 0.5, 0.3702], ["C", 0.0, 0.8333, 0.3702], ["C", 0.0, 0.3333, 0.3702], ["H", 0.1667, 0.6667, 0.3465], ["H", 0.3333, 0.0, 0.3465], ["H", 0.1667, 0.1667, 0.3465], ["H", 0.3333, 0.5, 0.3465], ["H", 0.5, 0.8333, 0.3465], ["H", 0.5, 0.3333, 0.3465], ["H", 0.6667, 0.6667, 0.3465], ["H", 0.8333, 0.0, 0.3465], ["H", 0.6667, 0.1667, 0.3465], ["H", 0.8333, 0.5, 0.3465], ["H", 0.0, 0.8333, 0.3465], ["H", 0.0, 0.3333, 0.3465], ["Si", 0.0044, 0.4973, 0.9992], ["Si", 0.1647, 0.831, 0.9994], ["Si", 0.0009, 0.0013, 0.0003], ["Si", 0.1741, 0.3373, 0.0005], ["Si", 0.3355, 0.6688, 0.0001], ["Si", 0.332, 0.1636, 0.0004], ["Si", 0.5017, 0.4937, 0.9996], ["Si", 0.6699, 0.8327, 0.9991], ["Si", 0.4991, 0.9984, 0.9988], ["Si", 0.6646, 0.3288, 0.9982], ["Si", 0.8368, 0.6664, 0.999], ["Si", 0.8334, 0.1645, 0.9987], ["C", 0.1674, 0.6656, 0.0138], ["C", 0.3326, 0.9971, 0.0136], ["C", 0.1673, 0.1665, 0.0141], ["C", 0.3396, 0.5032, 0.0139], ["C", 0.5038, 0.8344, 0.0132], ["C", 0.5009, 0.3298, 0.014], ["C", 0.6682, 0.6644, 0.0126], ["C", 0.8332, 0.9989, 0.0136], ["C", 0.6671, 0.1653, 0.0128], ["C", 0.8339, 0.4976, 0.012], ["C", 0.9994, 0.833, 0.0137], ["C", 0.0015, 0.3305, 0.0134], ["Si", 0.1667, 0.6664, 0.0556], ["Si", 0.3333, 0.9994, 0.0555], ["Si", 0.1666, 0.1665, 0.0559], ["Si", 0.3346, 0.5008, 0.0558], ["Si", 0.501, 0.8338, 0.0554], ["Si", 0.5004, 0.3327, 0.0557], ["Si", 0.6669, 0.6663, 0.0553], ["Si", 0.833, 0.9999, 0.0556], ["Si", 0.6667, 0.1666, 0.0552], ["Si", 0.8332, 0.4995, 0.055], ["Si", 0.9998, 0.8331, 0.0557], ["Si", 1.0, 0.3327, 0.0555], ["C", 0.1667, 0.5, 0.0696], ["C", 0.3333, 0.8333, 0.0696], ["C", 0.1667, 1.0, 0.0696], ["C", 0.3333, 0.3333, 0.0696], ["C", 0.5, 0.6667, 0.0696], ["C", 0.5, 0.1667, 0.0696], ["C", 0.6667, 0.5, 0.0696], ["C", 0.8333, 0.8333, 0.0696], ["C", 0.6667, 1.0, 0.0696], ["C", 0.8333, 0.3333, 0.0696], ["C", 0.0, 0.6667, 0.0696], ["C", 0.0, 0.1667, 0.0696], ["Si", 0.1667, 0.5, 0.1116], ["Si", 0.3333, 0.8333, 0.1116], ["Si", 0.1667, 1.0, 0.1116], ["Si", 0.3333, 0.3333, 0.1116], ["Si", 0.5, 0.6667, 0.1116], ["Si", 0.5, 0.1667, 0.1116], ["Si", 0.6667, 0.5, 0.1116], ["Si", 0.8333, 0.8333, 0.1116], ["Si", 0.6667, 1.0, 0.1116], ["Si", 0.8333, 0.3333, 0.1116], ["Si", 0.0, 0.6667, 0.1116], ["Si", 0.0, 0.1667, 0.1116], ["C", 0.1667, 0.6667, 0.1256], ["C", 0.3333, 0.0, 0.1256], ["C", 0.1667, 0.1667, 0.1256], ["C", 0.3333, 0.5, 0.1256], ["C", 0.5, 0.8333, 0.1256], ["C", 0.5, 0.3333, 0.1256], ["C", 0.6667, 0.6667, 0.1256], ["C", 0.8333, 0.0, 0.1256], ["C", 0.6667, 0.1667, 0.1256], ["C", 0.8333, 0.5, 0.1256], ["C", 0.0, 0.8333, 0.1256], ["C", 0.0, 0.3333, 0.1256], ["Si", 0.1667, 0.6667, 0.1674], ["Si", 0.3333, 0.0, 0.1674], ["Si", 0.1667, 0.1667, 0.1674], ["Si", 0.3333, 0.5, 0.1674], ["Si", 0.5, 0.8333, 0.1674], ["Si", 0.5, 0.3333, 0.1674], ["Si", 0.6667, 0.6667, 0.1674], ["Si", 0.8333, 0.0, 0.1674], ["Si", 0.6667, 0.1667, 0.1674], ["Si", 0.8333, 0.5, 0.1674], ["Si", 0.0, 0.8333, 0.1674], ["Si", 0.0, 0.3333, 0.1674], ["C", 1.0, 0.5, 0.1813], ["C", 0.1667, 0.8333, 0.1813], ["C", 0.0, 0.0, 0.1813], ["C", 0.1667, 0.3333, 0.1813], ["C", 0.3333, 0.6667, 0.1813], ["C", 0.3333, 0.1667, 0.1813], ["C", 0.5, 0.5, 0.1813], ["C", 0.6667, 0.8333, 0.1813], ["C", 0.5, 1.0, 0.1813], ["C", 0.6667, 0.3333, 0.1813], ["C", 0.8333, 0.6667, 0.1813], ["C", 0.8333, 0.1667, 0.1813], ["Si", 1.0, 0.5, 0.2232], ["Si", 0.1667, 0.8333, 0.2232], ["Si", 0.0, 0.0, 0.2232], ["Si", 0.1667, 0.3333, 0.2232], ["Si", 0.3333, 0.6667, 0.2232], ["Si", 0.3333, 0.1667, 0.2232], ["Si", 0.5, 0.5, 0.2232], ["Si", 0.6667, 0.8333, 0.2232], ["Si", 0.5, 1.0, 0.2232], ["Si", 0.6667, 0.3333, 0.2232], ["Si", 0.8333, 0.6667, 0.2232], ["Si", 0.8333, 0.1667, 0.2232], ["C", 0.1667, 0.6667, 0.2372], ["C", 0.3333, 0.0, 0.2372], ["C", 0.1667, 0.1667, 0.2372], ["C", 0.3333, 0.5, 0.2372], ["C", 0.5, 0.8333, 0.2372], ["C", 0.5, 0.3333, 0.2372], ["C", 0.6667, 0.6667, 0.2372], ["C", 0.8333, 0.0, 0.2372], ["C", 0.6667, 0.1667, 0.2372], ["C", 0.8333, 0.5, 0.2372], ["C", 0.0, 0.8333, 0.2372], ["C", 0.0, 0.3333, 0.2372], ["H", 0.1667, 0.6667, 0.2609], ["H", 0.3333, 0.0, 0.2609], ["H", 0.1667, 0.1667, 0.2609], ["H", 0.3333, 0.5, 0.2609], ["H", 0.5, 0.8333, 0.2609], ["H", 0.5, 0.3333, 0.2609], ["H", 0.6667, 0.6667, 0.2609], ["H", 0.8333, 0.0, 0.2609], ["H", 0.6667, 0.1667, 0.2609], ["H", 0.8333, 0.5, 0.2609], ["H", 0.0, 0.8333, 0.2609], ["H", 0.0, 0.3333, 0.2609], ["O", 0.9053, 0.6884, 0.8333], ["O", 0.5048, 0.4778, 0.9627], ["Zr", 0.8447, 0.7574, 0.798], ["O", 0.8414, 0.3519, 0.6947], ["O", 0.3153, 0.3905, 0.7013], ["O", 0.8445, 0.6759, 0.9614], ["O", 0.8308, 0.1575, 0.9621], ["O", 0.0537, 0.373, 0.7385], ["O", 0.5298, 0.7653, 0.7628], ["Nd", 0.2911, 0.8951, 0.6811], ["O", 0.9911, 0.4996, 0.6436], ["O", 0.2189, 0.1151, 0.8236], ["O", 0.5488, 0.8822, 0.905], ["O", 0.1529, 0.3228, 0.6432], ["Zr", 0.9168, 0.3164, 0.862], ["Zr", 0.8461, 0.8368, 0.9356], ["Nd", 0.6511, 0.1255, 0.9239], ["O", 0.0097, 0.4915, 0.9632], ["O", 0.8294, 0.9153, 0.8164], ["O", 0.3563, 0.3661, 0.9021], ["O", 0.7983, 0.8565, 0.6992], ["O", 0.1136, 0.6498, 0.7022], ["O", 0.5332, 0.9131, 0.8232], ["O", 0.6934, 0.1202, 0.7686], ["O", 0.1942, 0.3513, 0.9649], ["Zr", 0.9689, 0.9449, 0.7301], ["O", 0.6619, 0.342, 0.6456], ["O", 0.8968, 0.3005, 0.9075], ["Nd", 0.3715, 0.6665, 0.8024], ["O", 0.9634, 0.986, 0.9042], ["O", 0.0561, 0.8743, 0.781], ["O", 0.6822, 0.8275, 0.9616], ["O", 0.7023, 0.0865, 0.7107], ["O", 0.492, 0.1836, 0.6944], ["Nd", 0.8851, 0.5947, 0.677], ["O", 0.7195, 0.1213, 0.8628], ["O", 0.3842, 0.097, 0.9091], ["O", 0.0898, 0.7635, 0.8931], ["Zr", 0.8329, 0.2724, 0.7364], ["Zr", 0.2707, 0.4583, 0.8713], ["Zr", 0.8765, 0.0224, 0.6696], ["Zr", 0.6569, 0.5112, 0.7461], ["O", 0.4464, 0.5586, 0.8445], ["O", 0.873, 0.2558, 0.8171], ["O", 0.2748, 0.5897, 0.9012], ["O", 0.1696, 0.7096, 0.8042], ["Nd", 0.4386, 0.3239, 0.8051], ["O", 0.6459, 0.3754, 0.906], ["O", 0.9912, 0.0021, 0.9637], ["O", 0.2375, 0.894, 0.8462], ["Nd", 0.2966, 0.8274, 0.9281], ["O", 0.6532, 0.5639, 0.7922], ["O", 0.001, 0.9982, 0.6423], ["O", 0.1406, 0.8157, 0.6435], ["O", 0.8166, 0.6777, 0.6415], ["Nd", 0.0296, 0.1588, 0.8089], ["O", 0.0803, 0.2569, 0.8645], ["Zr", 0.2222, 0.3221, 0.7438], ["O", 0.6808, 0.856, 0.6444], ["O", 0.3317, 0.1692, 0.9643], ["Nd", 0.1845, 0.03, 0.879], ["O", 0.6251, 0.5121, 0.7015], ["O", 0.7076, 0.7038, 0.9025], ["O", 0.0861, 0.1245, 0.759], ["O", 0.1544, 0.8253, 0.9635], ["Nd", 0.0807, 0.6902, 0.7498], ["Nd", 0.4752, 0.6341, 0.931], ["O", 0.4523, 0.1129, 0.7959], ["Zr", 0.4433, 0.3327, 0.6762], ["O", 0.3329, 0.662, 0.6472], ["Nd", 0.8911, 0.5187, 0.9272], ["Zr", 0.2533, 0.9422, 0.8026], ["Zr", 0.5279, 0.9272, 0.7443], ["Nd", 0.6621, 0.8822, 0.8635], ["O", 0.3364, 0.1805, 0.6449], ["O", 0.1369, 0.516, 0.8472], ["O", 0.8218, 0.1614, 0.6454], ["Zr", 0.659, 0.1824, 0.6734], ["O", 0.6536, 0.321, 0.9612], ["O", 0.6239, 0.3083, 0.8337], ["O", 0.3276, 0.8755, 0.7598], ["O", 0.4942, 0.9951, 0.9625], ["O", 0.5083, 0.0164, 0.6456], ["Nd", 0.5431, 0.6951, 0.6808], ["Zr", 0.4617, 0.2961, 0.9327], ["O", 0.3426, 0.6818, 0.9639], ["O", 0.8968, 0.4942, 0.87], ["Zr", 0.6426, 0.1356, 0.8159], ["O", 0.2511, 0.3987, 0.786], ["O", 0.4421, 0.3606, 0.753], ["Zr", 0.0794, 0.6753, 0.8509], ["O", 0.0103, 0.1253, 0.7035], ["O", 0.0986, 0.8882, 0.7151], ["Nd", 0.0387, 0.2186, 0.9319], ["O", 0.7961, 0.4369, 0.7492], ["Nd", 0.1212, 0.4466, 0.6789], ["O", 0.4945, 0.494, 0.6449], ["O", 0.4531, 0.8307, 0.705], ["O", 0.8291, 0.727, 0.7495], ["Nd", 0.683, 0.5061, 0.8639]]}, "structure_after_r2scan": {"lattice_angstrom": [[9.228, 5.328, 0.0], [-9.228, 5.328, 0.0], [0.0, 0.0, 45.115]], "sites_fractional": [["Si", 0.9995, 0.4997, 0.6075], ["Si", 0.1605, 0.8289, 0.6083], ["Si", 0.0021, 0.9992, 0.6058], ["Si", 0.1615, 0.3285, 0.6078], ["Si", 0.3321, 0.6648, 0.6104], ["Si", 0.3322, 0.1683, 0.6082], ["Si", 0.4984, 0.5003, 0.6079], ["Si", 0.6704, 0.8391, 0.608], ["Si", 0.4987, 0.0007, 0.6086], ["Si", 0.6658, 0.337, 0.6082], ["Si", 0.8291, 0.6698, 0.6072], ["Si", 0.833, 0.1674, 0.6072], ["C", 0.1675, 0.666, 0.5943], ["C", 0.3309, 0.9993, 0.5952], ["C", 0.1674, 0.1665, 0.5932], ["C", 0.3308, 0.4987, 0.5949], ["C", 0.4992, 0.8337, 0.5955], ["C", 0.4998, 0.3345, 0.5941], ["C", 0.6626, 0.6686, 0.5937], ["C", 0.835, 0.0026, 0.5933], ["C", 0.6655, 0.1684, 0.5947], ["C", 0.8323, 0.5017, 0.5943], ["C", 0.9981, 0.8319, 0.5929], ["C", 0.9975, 0.3327, 0.5934], ["Si", 0.1673, 0.6665, 0.5522], ["Si", 0.3326, 0.9996, 0.5524], ["Si", 0.1672, 0.1667, 0.5515], ["Si", 0.3328, 0.5, 0.5524], ["Si", 0.4993, 0.8328, 0.5525], ["Si", 0.5, 0.3336, 0.5519], ["Si", 0.6655, 0.667, 0.5518], ["Si", 0.8335, 0.0005, 0.5515], ["Si", 0.6665, 0.1672, 0.552], ["Si", 0.833, 0.5001, 0.552], ["Si", 0.9998, 0.8328, 0.5515], ["Si", 0.9994, 0.3331, 0.5517], ["C", 0.1667, 0.5, 0.5378], ["C", 0.3333, 0.8333, 0.5378], ["C", 0.1667, 1.0, 0.5378], ["C", 0.3333, 0.3333, 0.5378], ["C", 0.5, 0.6667, 0.5378], ["C", 0.5, 0.1667, 0.5378], ["C", 0.6667, 0.5, 0.5378], ["C", 0.8333, 0.8333, 0.5378], ["C", 0.6667, 1.0, 0.5378], ["C", 0.8333, 0.3333, 0.5378], ["C", 0.0, 0.6667, 0.5378], ["C", 0.0, 0.1667, 0.5378], ["Si", 0.1667, 0.5, 0.4958], ["Si", 0.3333, 0.8333, 0.4958], ["Si", 0.1667, 1.0, 0.4958], ["Si", 0.3333, 0.3333, 0.4958], ["Si", 0.5, 0.6667, 0.4958], ["Si", 0.5, 0.1667, 0.4958], ["Si", 0.6667, 0.5, 0.4958], ["Si", 0.8333, 0.8333, 0.4958], ["Si", 0.6667, 1.0, 0.4958], ["Si", 0.8333, 0.3333, 0.4958], ["Si", 0.0, 0.6667, 0.4958], ["Si", 0.0, 0.1667, 0.4958], ["C", 0.1667, 0.6667, 0.4818], ["C", 0.3333, 0.0, 0.4818], ["C", 0.1667, 0.1667, 0.4818], ["C", 0.3333, 0.5, 0.4818], ["C", 0.5, 0.8333, 0.4818], ["C", 0.5, 0.3333, 0.4818], ["C", 0.6667, 0.6667, 0.4818], ["C", 0.8333, 0.0, 0.4818], ["C", 0.6667, 0.1667, 0.4818], ["C", 0.8333, 0.5, 0.4818], ["C", 0.0, 0.8333, 0.4818], ["C", 0.0, 0.3333, 0.4818], ["Si", 0.1667, 0.6667, 0.44], ["Si", 0.3333, 0.0, 0.44], ["Si", 0.1667, 0.1667, 0.44], ["Si", 0.3333, 0.5, 0.44], ["Si", 0.5, 0.8333, 0.44], ["Si", 0.5, 0.3333, 0.44], ["Si", 0.6667, 0.6667, 0.44], ["Si", 0.8333, 0.0, 0.44], ["Si", 0.6667, 0.1667, 0.44], ["Si", 0.8333, 0.5, 0.44], ["Si", 0.0, 0.8333, 0.44], ["Si", 0.0, 0.3333, 0.44], ["C", 1.0, 0.5, 0.4262], ["C", 0.1667, 0.8333, 0.4262], ["C", 0.0, 0.0, 0.4262], ["C", 0.1667, 0.3333, 0.4262], ["C", 0.3333, 0.6667, 0.4262], ["C", 0.3333, 0.1667, 0.4262], ["C", 0.5, 0.5, 0.4262], ["C", 0.6667, 0.8333, 0.4262], ["C", 0.5, 1.0, 0.4262], ["C", 0.6667, 0.3333, 0.4262], ["C", 0.8333, 0.6667, 0.4262], ["C", 0.8333, 0.1667, 0.4262], ["Si", 1.0, 0.5, 0.3842], ["Si", 0.1667, 0.8333, 0.3842], ["Si", 0.0, 0.0, 0.3842], ["Si", 0.1667, 0.3333, 0.3842], ["Si", 0.3333, 0.6667, 0.3842], ["Si", 0.3333, 0.1667, 0.3842], ["Si", 0.5, 0.5, 0.3842], ["Si", 0.6667, 0.8333, 0.3842], ["Si", 0.5, 1.0, 0.3842], ["Si", 0.6667, 0.3333, 0.3842], ["Si", 0.8333, 0.6667, 0.3842], ["Si", 0.8333, 0.1667, 0.3842], ["C", 0.1667, 0.6667, 0.3702], ["C", 0.3333, 0.0, 0.3702], ["C", 0.1667, 0.1667, 0.3702], ["C", 0.3333, 0.5, 0.3702], ["C", 0.5, 0.8333, 0.3702], ["C", 0.5, 0.3333, 0.3702], ["C", 0.6667, 0.6667, 0.3702], ["C", 0.8333, 0.0, 0.3702], ["C", 0.6667, 0.1667, 0.3702], ["C", 0.8333, 0.5, 0.3702], ["C", 0.0, 0.8333, 0.3702], ["C", 0.0, 0.3333, 0.3702], ["H", 0.1667, 0.6667, 0.3465], ["H", 0.3333, 0.0, 0.3465], ["H", 0.1667, 0.1667, 0.3465], ["H", 0.3333, 0.5, 0.3465], ["H", 0.5, 0.8333, 0.3465], ["H", 0.5, 0.3333, 0.3465], ["H", 0.6667, 0.6667, 0.3465], ["H", 0.8333, 0.0, 0.3465], ["H", 0.6667, 0.1667, 0.3465], ["H", 0.8333, 0.5, 0.3465], ["H", 0.0, 0.8333, 0.3465], ["H", 0.0, 0.3333, 0.3465], ["Si", 0.0021, 0.4972, 0.9992], ["Si", 0.1626, 0.8324, 0.0001], ["Si", 0.9976, 0.0004, 0.001], ["Si", 0.1703, 0.3361, 0.9997], ["Si", 0.3319, 0.6696, 0.9993], ["Si", 0.3306, 0.1637, 0.0004], ["Si", 0.4994, 0.4944, 0.9994], ["Si", 0.6682, 0.832, 0.9994], ["Si", 0.4974, 0.999, 1.0], ["Si", 0.6634, 0.3285, 0.9982], ["Si", 0.8349, 0.6649, 0.9988], ["Si", 0.8322, 0.1636, 0.9992], ["C", 0.1654, 0.666, 0.0138], ["C", 0.331, 0.9981, 0.0142], ["C", 0.1656, 0.1664, 0.0138], ["C", 0.3364, 0.5031, 0.0131], ["C", 0.5016, 0.8332, 0.0131], ["C", 0.4996, 0.3305, 0.0137], ["C", 0.6668, 0.6636, 0.0125], ["C", 0.8308, 0.9982, 0.0141], ["C", 0.6665, 0.1658, 0.0131], ["C", 0.8321, 0.4971, 0.012], ["C", 0.9965, 0.8322, 0.0139], ["C", 1.0, 0.3305, 0.0134], ["Si", 0.1665, 0.6664, 0.0555], ["Si", 0.3328, 0.9996, 0.0557], ["Si", 0.1663, 0.1665, 0.0557], ["Si", 0.334, 0.5008, 0.0554], ["Si", 0.5005, 0.8333, 0.0554], ["Si", 0.5002, 0.3328, 0.0556], ["Si", 0.6667, 0.666, 0.0552], ["Si", 0.8324, 0.9997, 0.0558], ["Si", 0.6668, 0.1669, 0.0553], ["Si", 0.8328, 0.4994, 0.055], ["Si", 0.9991, 0.8328, 0.0557], ["Si", 0.9998, 0.3325, 0.0553], ["C", 0.1667, 0.5, 0.0696], ["C", 0.3333, 0.8333, 0.0696], ["C", 0.1667, 1.0, 0.0696], ["C", 0.3333, 0.3333, 0.0696], ["C", 0.5, 0.6667, 0.0696], ["C", 0.5, 0.1667, 0.0696], ["C", 0.6667, 0.5, 0.0696], ["C", 0.8333, 0.8333, 0.0696], ["C", 0.6667, 1.0, 0.0696], ["C", 0.8333, 0.3333, 0.0696], ["C", 0.0, 0.6667, 0.0696], ["C", 0.0, 0.1667, 0.0696], ["Si", 0.1667, 0.5, 0.1116], ["Si", 0.3333, 0.8333, 0.1116], ["Si", 0.1667, 1.0, 0.1116], ["Si", 0.3333, 0.3333, 0.1116], ["Si", 0.5, 0.6667, 0.1116], ["Si", 0.5, 0.1667, 0.1116], ["Si", 0.6667, 0.5, 0.1116], ["Si", 0.8333, 0.8333, 0.1116], ["Si", 0.6667, 1.0, 0.1116], ["Si", 0.8333, 0.3333, 0.1116], ["Si", 0.0, 0.6667, 0.1116], ["Si", 0.0, 0.1667, 0.1116], ["C", 0.1667, 0.6667, 0.1256], ["C", 0.3333, 0.0, 0.1256], ["C", 0.1667, 0.1667, 0.1256], ["C", 0.3333, 0.5, 0.1256], ["C", 0.5, 0.8333, 0.1256], ["C", 0.5, 0.3333, 0.1256], ["C", 0.6667, 0.6667, 0.1256], ["C", 0.8333, 0.0, 0.1256], ["C", 0.6667, 0.1667, 0.1256], ["C", 0.8333, 0.5, 0.1256], ["C", 0.0, 0.8333, 0.1256], ["C", 0.0, 0.3333, 0.1256], ["Si", 0.1667, 0.6667, 0.1674], ["Si", 0.3333, 0.0, 0.1674], ["Si", 0.1667, 0.1667, 0.1674], ["Si", 0.3333, 0.5, 0.1674], ["Si", 0.5, 0.8333, 0.1674], ["Si", 0.5, 0.3333, 0.1674], ["Si", 0.6667, 0.6667, 0.1674], ["Si", 0.8333, 0.0, 0.1674], ["Si", 0.6667, 0.1667, 0.1674], ["Si", 0.8333, 0.5, 0.1674], ["Si", 0.0, 0.8333, 0.1674], ["Si", 0.0, 0.3333, 0.1674], ["C", 1.0, 0.5, 0.1813], ["C", 0.1667, 0.8333, 0.1813], ["C", 0.0, 0.0, 0.1813], ["C", 0.1667, 0.3333, 0.1813], ["C", 0.3333, 0.6667, 0.1813], ["C", 0.3333, 0.1667, 0.1813], ["C", 0.5, 0.5, 0.1813], ["C", 0.6667, 0.8333, 0.1813], ["C", 0.5, 1.0, 0.1813], ["C", 0.6667, 0.3333, 0.1813], ["C", 0.8333, 0.6667, 0.1813], ["C", 0.8333, 0.1667, 0.1813], ["Si", 1.0, 0.5, 0.2232], ["Si", 0.1667, 0.8333, 0.2232], ["Si", 0.0, 0.0, 0.2232], ["Si", 0.1667, 0.3333, 0.2232], ["Si", 0.3333, 0.6667, 0.2232], ["Si", 0.3333, 0.1667, 0.2232], ["Si", 0.5, 0.5, 0.2232], ["Si", 0.6667, 0.8333, 0.2232], ["Si", 0.5, 1.0, 0.2232], ["Si", 0.6667, 0.3333, 0.2232], ["Si", 0.8333, 0.6667, 0.2232], ["Si", 0.8333, 0.1667, 0.2232], ["C", 0.1667, 0.6667, 0.2372], ["C", 0.3333, 0.0, 0.2372], ["C", 0.1667, 0.1667, 0.2372], ["C", 0.3333, 0.5, 0.2372], ["C", 0.5, 0.8333, 0.2372], ["C", 0.5, 0.3333, 0.2372], ["C", 0.6667, 0.6667, 0.2372], ["C", 0.8333, 0.0, 0.2372], ["C", 0.6667, 0.1667, 0.2372], ["C", 0.8333, 0.5, 0.2372], ["C", 0.0, 0.8333, 0.2372], ["C", 0.0, 0.3333, 0.2372], ["H", 0.1667, 0.6667, 0.2609], ["H", 0.3333, 0.0, 0.2609], ["H", 0.1667, 0.1667, 0.2609], ["H", 0.3333, 0.5, 0.2609], ["H", 0.5, 0.8333, 0.2609], ["H", 0.5, 0.3333, 0.2609], ["H", 0.6667, 0.6667, 0.2609], ["H", 0.8333, 0.0, 0.2609], ["H", 0.6667, 0.1667, 0.2609], ["H", 0.8333, 0.5, 0.2609], ["H", 0.0, 0.8333, 0.2609], ["H", 0.0, 0.3333, 0.2609], ["O", 0.9182, 0.6822, 0.8364], ["O", 0.5019, 0.4814, 0.9623], ["Zr", 0.8863, 0.7625, 0.7988], ["O", 0.8401, 0.3512, 0.6943], ["O", 0.3344, 0.3995, 0.6998], ["O", 0.8419, 0.6706, 0.9606], ["O", 0.8289, 0.1539, 0.9626], ["O", 0.0647, 0.3671, 0.7345], ["O", 0.577, 0.7561, 0.7579], ["Nd", 0.3036, 0.8822, 0.6806], ["O", 0.9978, 0.4945, 0.6438], ["O", 0.2524, 0.2107, 0.8346], ["O", 0.5341, 0.8935, 0.9111], ["O", 0.1431, 0.313, 0.6433], ["Zr", 0.9153, 0.2926, 0.8644], ["Zr", 0.851, 0.8347, 0.936], ["Nd", 0.652, 0.1297, 0.9278], ["O", 0.0068, 0.4932, 0.9635], ["O", 0.8798, 0.9308, 0.8114], ["O", 0.3324, 0.3388, 0.9024], ["O", 0.8228, 0.8627, 0.6991], ["O", 0.1235, 0.6502, 0.7006], ["O", 0.5066, 0.898, 0.8202], ["O", 0.6995, 0.1167, 0.7663], ["O", 0.1857, 0.3467, 0.9639], ["Zr", 0.9994, 0.9468, 0.7289], ["O", 0.6612, 0.3383, 0.646], ["O", 0.8889, 0.2892, 0.9093], ["Nd", 0.4043, 0.6489, 0.7961], ["O", 0.0049, 0.9778, 0.9077], ["O", 0.1029, 0.8497, 0.786], ["O", 0.6803, 0.8235, 0.962], ["O", 0.7289, 0.0857, 0.7081], ["O", 0.4975, 0.1743, 0.694], ["Nd", 0.8972, 0.5866, 0.6759], ["O", 0.7057, 0.0993, 0.8609], ["O", 0.3994, 0.1046, 0.9099], ["O", 0.0979, 0.7039, 0.8979], ["Zr", 0.8445, 0.2751, 0.7351], ["Zr", 0.2823, 0.4321, 0.8667], ["Zr", 0.8949, 0.0344, 0.6705], ["Zr", 0.6798, 0.5229, 0.7468], ["O", 0.4558, 0.5232, 0.8372], ["O", 0.8782, 0.2414, 0.8177], ["O", 0.3606, 0.6229, 0.8876], ["O", 0.2066, 0.676, 0.8107], ["Nd", 0.4504, 0.3212, 0.8031], ["O", 0.6496, 0.4096, 0.9061], ["O", 0.9832, 0.0006, 0.9644], ["O", 0.2228, 0.8887, 0.8483], ["Nd", 0.2999, 0.849, 0.9303], ["O", 0.6821, 0.5701, 0.7921], ["O", 0.0048, 0.9983, 0.6422], ["O", 0.1458, 0.8158, 0.6442], ["O", 0.8153, 0.6735, 0.6427], ["Nd", 0.0489, 0.1727, 0.8085], ["O", 0.0667, 0.2297, 0.8713], ["Zr", 0.2299, 0.3121, 0.7406], ["O", 0.6912, 0.8605, 0.6447], ["O", 0.3333, 0.1715, 0.9643], ["Nd", 0.2074, 0.0679, 0.8781], ["O", 0.6503, 0.5215, 0.7011], ["O", 0.7007, 0.7409, 0.9015], ["O", 0.1035, 0.1156, 0.7601], ["O", 0.1508, 0.8325, 0.9645], ["Nd", 0.0972, 0.687, 0.7489], ["Nd", 0.478, 0.6442, 0.9325], ["O", 0.4508, 0.1021, 0.7973], ["Zr", 0.4601, 0.3312, 0.6752], ["O", 0.3337, 0.6595, 0.6475], ["Nd", 0.8946, 0.5135, 0.926], ["Zr", 0.2972, 0.8966, 0.8065], ["Zr", 0.5552, 0.9127, 0.7426], ["Nd", 0.593, 0.8463, 0.8686], ["O", 0.342, 0.1849, 0.6448], ["O", 0.1242, 0.4766, 0.8526], ["O", 0.8241, 0.1584, 0.6449], ["Zr", 0.6653, 0.1755, 0.6727], ["O", 0.6521, 0.3188, 0.9608], ["O", 0.633, 0.3066, 0.831], ["O", 0.3538, 0.8257, 0.762], ["O", 0.4906, 0.9989, 0.964], ["O", 0.5066, 0.0116, 0.6455], ["Nd", 0.5785, 0.6948, 0.68], ["Zr", 0.464, 0.3019, 0.9331], ["O", 0.3359, 0.6859, 0.9628], ["O", 0.8904, 0.4721, 0.869], ["Zr", 0.6509, 0.1322, 0.8159], ["O", 0.2585, 0.4006, 0.7812], ["O", 0.464, 0.3703, 0.7519], ["Zr", 0.086, 0.6535, 0.8548], ["O", 0.0481, 0.1274, 0.7031], ["O", 0.1421, 0.897, 0.7178], ["Nd", 0.0327, 0.2022, 0.9319], ["O", 0.8237, 0.4497, 0.7489], ["Nd", 0.1523, 0.4644, 0.6774], ["O", 0.5004, 0.4963, 0.645], ["O", 0.4748, 0.8245, 0.7031], ["O", 0.8751, 0.7354, 0.7499], ["Nd", 0.6969, 0.5039, 0.8598]]}, "definitions": "The barrier for holes is the channel's valence edge less the insulator's, and that for electrons is the insulator's conduction edge less the channel's. By our own rule, the glass's valence edge passes over one filled level for every 20 anions, which in oxides usually puts it 0.2 to 0.7 eV under the highest, and with nitrogen can put it further. Its conduction edge passes over up to as many empty levels that are spread over fewer than ten atoms.", "run_times": ["r²SCAN and HSE06 on the channel's crystal in our DFT code (8 atoms): 8 s on 16 vCPUs (Intel Xeon).", "melt, quench and vibrations of the glass with PET-MAD, 6 runs (99 atoms): 1,212 to 2,314 s each on 4 vCPUs (AMD EPYC, Intel Xeon).", "r²SCAN relaxation of the glass in our DFT code, 6 runs (99 atoms): 131 to 801 s each on 16 vCPUs (AMD EPYC, Intel Xeon).", "levels of the glass in our DFT code, once with HSE06 and twice with dielectric-dependent PBE0, 6 runs (99 atoms): 216 to 398 s each on 16 vCPUs (AMD EPYC).", "melt and quench of the insulator on the channel with PET-MAD, 10 runs (268 atoms): 650 to 2,106 s each on 16 vCPUs (AMD EPYC, Intel Xeon).", "r²SCAN relaxation of the stack in our DFT code, 10 runs (364 atoms): 235 to 566 s each on 16 vCPUs (AMD EPYC, Intel Xeon)."]}